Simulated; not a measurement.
{"formula": "Sr2FeZrO6", "space_group": "Fm-3m", "property": "Bader charges", "method": {"name": "r²SCAN+U (U = 2.5 eV on Fe), with Bader's analysis of the density", "program": "our DFT code", "known_error": "In our tests on over 100 crystals, our DFT code's and VASP's mean charges of an element differed by 0.01 e in the median, and by about 0.3 e at most, in perchlorates, where our DFT code's match a calculation with all the electrons."}, "notes": ["A Bader charge is not an oxidation state: in a salt it's usually smaller, and in an alloy it also counts how the atoms share the space.", "Our own script averages the atoms' charges, and gives any maximum of the density on a bond between two like atoms of a non-metal or metalloid to those atoms.", "Electrons between the atoms, as in an electride, count as an atom's unless the density has a maximum there.", "The remaining notes are on the crystal's structure and ground state.", "r²SCAN+U can choose the wrong magnetic order, or give one to a crystal that really has none."], "caution": "The crystal's structure or ground state is in some doubt; see the notes after the results.", "structure": {"cell": {"a": 7.987}, "sites": [["Sr", "8c", 0.25, 0.25, 0.25], ["Fe", "4a", 0, 0, 0], ["Zr", "4b", 0.5, 0.5, 0.5], ["O", "24e", 0.2422, 0, 0]], "relaxed_in": "r²SCAN+U (U = 2.5 eV on Fe)", "starting_structure": "a calculated one from the Materials Project"}, "values": {"mean_charges_e": {"Sr": 1.64, "Fe": 2.0, "Zr": 2.58, "O": -1.31}, "mean_basin_volumes_Å3": {"Sr": 16.2, "Fe": 6.7, "Zr": 9.6, "O": 13.1}}, "ground_state": {"method": "r²SCAN+U", "program": "our DFT code", "energy_above_hull_meV_per_atom": 53, "magnetic_order": "antiferromagnetic"}, "notes_on_the_results": {"notes": ["The remaining notes are on the crystal's structure and ground state.", "The Fe ions lie on a symmetry axis and, by a rough count from the net moment, may have their d level partly filled, and no run started from a Jahn–Teller distortion that alternates from ion to ion. So r²SCAN+U could have missed a gap that needs such a distortion, or an order of the orbitals or charges.", "The crystal comes out as a metal with its U, which suits insulators: a U favours moments, and an order of charges or orbitals that would open a gap can be missed."]}, "run_times": {"this_property": ["Our DFT code, r²SCAN+U single point with Bader charges (20 atoms, 512 k-points, spin-polarised): 47 s on 16 vCPUs (AMD EPYC)."]}}